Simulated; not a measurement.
{"formula": "KCa2ReN4", "space_group": "Pmn2_1", "property": "refractive index and optical absorption", "method": {"name": "r²SCAN by independent particles, moved to HSE06's gap, without excitons, local fields, phonons or spin–orbit coupling", "program": "dft", "known_error": "In our tests on 54 crystals with direct gaps over 1.2 eV, it missed the refractive index measured below the gap by 3% on average, while Abbe numbers were about a quarter too high, and absorption near the edge was often only half the measured."}, "notes": ["If p, d or f levels of Re form a band edge, spin–orbit coupling mixes them, which can brighten a weak or forbidden transition, though not one that parity forbids.", "The onsets share the error of HSE06's gap. In our tests on 150 semiconductors to which it gave 1 to 4 eV, HSE06 missed the measured gap by 0.3 eV on average, and was up to about 1 eV too narrow in ionic ones.", "Coordinates of k are in the reciprocal axes of the conventional cell.", "The remaining notes are on the crystal's structure and ground state.", "The gap in r²SCAN is typically 20 to 30% too narrow, by our tests."], "values": {"refractive_index_at_long_wavelengths": 2.17, "electronic_permittivity": 4.72, "refractive_index_at_589_nm": 2.27, "refractive_index_at_589_nm_by_polarisation": {"along a": 2.28, "along b": 2.28, "along c": 2.26}, "birefringence_at_long_wavelengths": 0.019, "birefringence_at_589_nm": 0.023, "abbe_number": 16, "onset_of_direct_absorption_at_1_per_μm_eV": 4.11, "onset_above_band_gap_eV": 0.14, "onset_of_direct_absorption_at_10_per_μm_eV": 4.15, "direct_absorption_at_589_nm_per_μm": 0, "efficiency_of_an_ideal_solar_cell_0.5_μm_thick_by_direct_absorption_percent": 0.0}, "structure": {"cell": {"a": 8.341, "b": 5.901, "c": 5.7}, "sites": [["K", "2a", 0, 0.2081, 0], ["Ca", "4b", 0.2475, 0.3015, 0.486], ["Re", "2a", 0, 0.803, 0.4642], ["N", "2a", 0, 0.1074, 0.5123], ["N", "2a", 0, 0.7581, 0.1501], ["N", "4b", 0.1825, 0.6783, 0.5838]], "relaxed_in": "r²SCAN", "starting_structure": "a calculated one from the Alexandria database"}, "ground_state": {"method": "r²SCAN", "program": "dft", "energy_above_hull_meV_per_atom": 0, "magnetic_order": "none"}, "notes_on_the_results": {"notes": ["Every transition is moved up by 0.75 eV, which makes the least direct gap 4.11 eV, as in HSE06. The band gap in HSE06 is 3.97 eV, and without phonons nothing is absorbed between the two.", "The transition across r²SCAN's least direct gap, at a point near k = (0, 0.47, 0.34), is forbidden or nearly so: its Kane energy 2|p|²/m is under 0.01 eV. The first transition at that point whose mean Kane energy is 1 eV or more lies 0.09 eV higher. But absorption is strong just above that gap, so the transition across the least direct gap doesn't describe the edge.", "Up to 11 eV, the mean ε₂, smoothed by 0.1 eV, has peaks of 8.2 at 4.6 eV, 6.2 at 5.7 eV and 8.7 at 8.0 eV."]}, "run_times": {"this_property": ["HSE06 single point with band energies (16 atoms, 24 k-points, bands at 10 k-points): 17 s on 16 vCPUs (AMD EPYC).", "r²SCAN single point with independent-particle optics (16 atoms, 72 k-points, 36-point k-mesh for the optics, 151 bands, k·p interpolation between the k-points): 75 s on 4 vCPUs (AMD EPYC).", "r²SCAN single point with independent-particle optics (16 atoms, 72 k-points, 1 k-point for the optics, 58 empty bands): 32 s on 4 vCPUs (AMD EPYC).", "Together these used 12 vCPU-minutes."]}}